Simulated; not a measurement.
{"formula": "Fe2Rh4ZnAl", "space_group": "P4/mmm", "property": "plasma frequency and Fermi velocity", "method": {"name": "r²SCAN", "program": "The DFT code and BoltzTraP2 26.3.1", "known_error": "In our tests on 28 metals, its plasma frequencies missed the measured ones by 13% in the median and were mostly too high, most of all in the magnets Fe and FeSn, at 1.7 and 2.6 times the measured."}, "notes": ["BoltzTraP2 interpolated the bands from 189 irreducible k-points. The sums over the Fermi surface are at 300 K, without spin–orbit coupling. The plasma frequency is Drude's, unscreened. All electrons are taken to have one mean free path λ, which isn't calculated. Correlations that make electrons heavier are left out.", "These are the figures of the magnetic order that is given, and can change much with that order.", "The remaining notes are on the crystal's structure and ground state.", "r²SCAN can give a metal moments that are too large, or that the real one lacks, and can choose the wrong order."], "values": {"plasma_frequency_eV": 4.22, "rms_fermi_velocity_1e5_m_per_s": 9.56, "resistivity_times_mean_free_path_1e-16_ohm_m2": 28.3, "lowest_plasma_frequency_eV": 4.21, "highest_plasma_frequency_eV": 4.22, "resistivity_times_mean_free_path_along_best_axis_1e-16_ohm_m2": 28.1, "resistivity_times_mean_free_path_along_worst_axis_1e-16_ohm_m2": 28.4, "spin_polarisation_of_current_percent": 94}, "structure": {"cell": {"a": 4.216, "c": 5.969}, "sites": [["Fe", "1a", 0, 0, 0], ["Fe", "1d", 0.5, 0.5, 0.5], ["Rh", "4i", 0, 0.5, 0.2474], ["Zn", "1b", 0, 0, 0.5], ["Al", "1c", 0.5, 0.5, 0]], "relaxed_in": "r²SCAN", "starting_structure": "a calculated one from the Open Quantum Materials Database"}, "ground_state": {"method": "r²SCAN", "program": "dft", "energy_above_hull_meV_per_atom": 0, "magnetic_order": "ferromagnetic"}, "notes_on_the_results": {"notes": ["The plasma frequency is 4.22 eV in the ab plane and 4.21 along c, with a root mean square of 4.22.", "The resistivity times λ is 28.4 × 10⁻¹⁶ Ω m² in the ab plane and 28.1 along c, with a harmonic mean of 28.3.", "The mean plasma frequency is 4.16 eV for the majority spin and 0.71 eV for the minority spin, which add in squares. In these sums the two spins have 0.07 and 0.02 states per eV and atom, with root-mean-square velocities of 10.9 and 3.22 × 10⁵ m/s. With one relaxation time, the current's spin polarisation is 94%, in favour of the majority spin."]}, "run_times": {"this_property": ["r²SCAN single point with band energies, 3 runs (8 atoms, 810 k-points, spin-polarised): from 10 s (bands at 75 k-points) to 31 s (bands at 320 k-points) on 16 vCPUs (AMD EPYC), summing to 55 s.", "BoltzTraP2, band interpolation and Boltzmann transport, 2 runs (8 atoms): 18 s (11 bands, 189 irreducible k-points) and 28 s (12 bands, 75 irreducible k-points) on 4 vCPUs (AMD EPYC).", "Together these used 18 vCPU-minutes."]}}